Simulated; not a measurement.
{"formula": "CdZnSe2", "space_group": "I-42d", "property": "Bader charges", "method": {"name": "r²SCAN+rVV10, with Bader's analysis of the density", "program": "our DFT code", "known_error": "In our tests on over 100 crystals, our DFT code's and VASP's mean charges of an element differed by 0.01 e in the median, and by about 0.3 e at most, in perchlorates, where our DFT code's match a calculation with all the electrons."}, "notes": ["A Bader charge is not an oxidation state: in a salt it's usually smaller, and in an alloy it also counts how the atoms share the space.", "Our own script averages the atoms' charges, and gives any maximum of the density on a bond between two like atoms of a non-metal or metalloid to those atoms.", "The remaining notes are on the crystal's structure and ground state.", "The gap in r²SCAN+rVV10 is typically 20 to 30% too narrow, by our tests."], "values": {"mean_charges_e": {"Cd": 0.81, "Zn": 0.83, "Se": -0.82}, "mean_basin_volumes_Å3": {"Cd": 21.7, "Zn": 14.7, "Se": 32.2}}, "structure": {"cell": {"a": 5.895, "c": 11.604}, "sites": [["Cd", "4a", 0, 0, 0], ["Zn", "4b", 0, 0, 0.5], ["Se", "8d", 0.278, 0.25, 0.125]], "relaxed_in": "r²SCAN+rVV10", "starting_structure": "a calculated one from the Alexandria database"}, "ground_state": {"method": "r²SCAN+rVV10", "program": "our DFT code", "energy_above_hull_meV_per_atom": 4, "magnetic_order": "none"}, "run_times": {"this_property": ["Our DFT code, r²SCAN+rVV10 single point with Bader charges (8 atoms, 200 k-points): 18 s on 4 vCPUs (AMD EPYC)."]}}